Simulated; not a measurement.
{"material": "amorphous SiO₂/largely crystalline HfO₂ with an oxide layer of 50% Lu and 50% Nb", "family": "dipole layers between amorphous silica and largely crystalline hafnia", "design": {"dopant": "Nb", "codopant": "Lu", "share": 50}, "added_cations_1e14_per_cm2": {"Lu": 3.63, "Nb": 3.63}, "method": "Learned potentials made this structure. NEP89 quenched the two films, and PET-MAD relaxed them, and then, with every mass set to 25 u, melted the middle of the stack at 5000 K, held it at 3200 K for 4.5 ps, cooled it to 1400 K in 9 ps and then to 100 K, and relaxed it. r²SCAN at 500 eV (PAW, Γ point, dipole correction) then relaxed it for up to 12 steps, towards 0.12 eV/Å. Atoms tagged 0 stayed where the potentials put them, and those tagged 2 moved as one body. The undoped stacks' and crystalline oxides' values were calculated beforehand in the DFT code, with the same PAW files. A threshold shift is the vacuum step of a blank, which is the same stack with a layer of HfO₂, less this stack's.", "check_against_measurements": "This method missed its check: for six elements, differences between mean shifts were 0.32 V off, where 0.25 was allowed and predicting no change gives 0.44. That supports a large change's direction, and not its size. The other quantities are unchecked. No measured shift was compared for Lu. No measured shift was compared for Nb.", "limits": "There is no silicon channel, gate metal or fixed charge, and the layer was put at the interface by hand. The potentials have no explicit long-range electrostatics. PET-MAD's energies favour large dipoles more than r²SCAN's do, so it probably exaggerates differences between layers. The slab's free faces can set its gap. The melt's height is fixed by an assumed volume for each oxide, which the added thickness mostly repeats.", "note": "This is one small glass. Its step scatters from glass to glass by 0.6 to 1.2 V, depending on the layer, so only the mean of many is a prediction. A state's shares are as the DFT code divides it among the atoms, and another division would give other shares.", "zero_of_the_shifts": "The blank only adds HfO₂ to HfO₂, which should shift nothing, yet its vacuum step lies 0.26 ± 0.05 V from that of the stack with no layer, for an unknown cause. So the zero of these shifts is unsure by about that much, and those from the blank were mostly more negative than the measured ones.", "threshold_shift_of_all_cells_V": {"mean": 0.104, "standard_error": 0.074, "cells": 128, "mean_from_the_stack_with_no_layer": 0.369}, "r2SCAN": {"vacuum_step_hafnia_less_silica_eV": -2.143, "slab_gap_eV": 3.492, "highest_filled_state_shares": {"O": 0.91, "Si": 0.03, "Hf": 0.0, "Lu": 0.05, "Nb": 0.0}, "lowest_empty_state_shares": {"O": 0.33, "Si": 0.01, "Hf": 0.02, "Lu": 0.01, "Nb": 0.63}, "threshold_shift_V": 1.409, "largest_force_left_eV_per_angstrom": 0.056, "dopants": {"Lu": {"effective_coordination_number": 5.32, "oxygen_bond_angstrom": 2.192, "share_of_its_oxygens_on_Si": 0.4, "share_of_its_oxygens_on_Hf": 0.4}, "Nb": {"effective_coordination_number": 4.07, "oxygen_bond_angstrom": 1.879, "share_of_its_oxygens_on_Si": 0.29, "share_of_its_oxygens_on_Hf": 0.35}}, "Si_O_Si_bridges": 41, "oxygens_on_one_Si": 14, "O_O_bonds": 0}, "structure_from_the_learned_potentials": {"cell_angstrom": [10.5, 10.5, 30.0], "elements": "O O Si O O O O O O O Si O O O Si Si O O Si Si O O Si Si O O Si O Si Si O Si Si Si Si Si O Si Si O Si O Si O O O O O Si O O O O O O Si O O O O O O O Si O O Si O O O O O O Hf Hf Hf O O O Hf O O O O O Hf O O O Hf Hf Hf O O O Hf O O O O O Hf O O O O O O O Hf O O O O Hf O Hf O O Hf Hf O O O Hf O O O O O Hf O Hf Hf Hf Hf O Hf O O O Hf O Hf O O O Lu O Nb O Lu O O Nb Lu O O O O Lu Nb Nb O O O O O", "tags": "101000101101001011110110100000111000111111111010111100001000001000010111221122212111221111121222212112122121221211111212211122222221111211122221111111111111111111111111", "positions_angstrom": [[8.351, 8.591, 10.306], [10.096, 2.97, 6.334], [3.706, 0.648, 12.359], [10.276, 7.886, 8.458], [8.275, 9.634, 7.814], [0.673, 5.413, 7.576], [7.669, 3.502, 10.569], [6.567, 9.819, 5.669], [1.338, 6.543, 10.069], [0.21, 2.588, 13.237], [7.968, 6.648, 6.683], [7.323, 9.468, 16.119], [10.433, 0.871, 7.879], [6.603, 4.826, 8.675], [7.512, 7.544, 11.241], [10.237, 1.318, 6.324], [4.35, 1.095, 13.788], [6.059, 3.707, 13.663], [7.481, 2.961, 14.016], [1.76, 7.154, 11.505], [8.426, 7.992, 5.827], [1.421, 5.187, 15.209], [4.809, 4.428, 12.865], [3.906, 7.888, 8.233], [3.293, 7.665, 11.755], [9.047, 0.356, 5.7], [1.273, 0.52, 8.71], [5.052, 3.951, 6.854], [8.095, 9.594, 6.201], [8.754, 8.41, 8.766], [5.353, 4.608, 11.31], [4.509, 8.526, 11.145], [3.165, 2.604, 9.981], [2.573, 0.771, 6.17], [4.541, 2.48, 7.304], [5.128, 10.182, 6.334], [4.624, 9.975, 11.784], [9.656, 1.686, 12.379], [0.886, 9.956, 11.63], [8.162, 7.693, 12.693], [6.685, 4.747, 10.319], [5.94, 7.856, 11.308], [10.307, 7.278, 19.636], [2.668, 4.032, 10.433], [1.712, 6.037, 12.685], [2.347, 10.496, 7.606], [3.454, 3.601, 13.368], [4.578, 6.407, 8.084], [9.284, 3.576, 10.314], [10.074, 4.649, 11.171], [7.559, 6.028, 10.764], [9.788, 2.108, 10.821], [7.896, 7.128, 8.252], [5.435, 1.147, 7.016], [3.135, 2.264, 6.508], [9.962, 4.317, 7.296], [8.144, 1.895, 12.964], [4.354, 2.448, 8.911], [2.32, 7.533, 7.994], [6.473, 6.124, 6.326], [8.878, 5.3, 6.573], [1.109, 0.936, 5.489], [4.122, 8.658, 9.603], [0.96, 6.769, 8.47], [9.624, 3.639, 8.743], [4.681, 8.892, 7.22], [5.628, 5.337, 7.477], [1.862, 1.865, 9.36], [3.78, 10.468, 5.41], [10.074, 0.125, 12.29], [0.781, 8.373, 11.912], [0.996, 10.064, 9.996], [5.77, 5.61, 22.579], [7.025, 2.108, 24.16], [7.653, 2.386, 17.337], [7.938, 2.014, 20.599], [8.493, 5.612, 22.766], [5.771, 2.108, 22.578], [5.733, 0.359, 24.535], [2.768, 2.166, 20.562], [5.731, 7.364, 24.535], [9.382, 7.426, 21.008], [3.721, 9.245, 18.91], [0.697, 8.685, 19.521], [0.478, 3.86, 24.527], [9.61, 7.36, 23.053], [9.399, 2.568, 16.586], [4.223, 3.735, 16.41], [6.595, 0.408, 20.537], [5.21, 7.109, 19.375], [2.574, 5.345, 20.543], [7.027, 9.106, 24.16], [3.793, 5.513, 18.949], [3.246, 2.111, 22.775], [5.774, 9.105, 22.577], [9.608, 3.86, 23.052], [0.479, 0.359, 24.528], [3.985, 2.084, 18.941], [8.495, 9.109, 22.767], [6.595, 4.086, 17.157], [1.574, 3.653, 20.268], [4.357, 7.363, 23.065], [1.023, 6.262, 19.757], [8.175, 7.358, 24.583], [2.92, 3.86, 24.587], [3.634, 7.385, 20.88], [5.732, 3.862, 24.536], [6.24, 5.264, 19.661], [8.172, 3.86, 24.579], [1.77, 9.109, 24.16], [8.741, 3.877, 20.952], [0.478, 7.36, 24.528], [4.061, 3.809, 20.968], [5.922, 6.791, 17.557], [5.152, 0.262, 19.066], [6.782, 7.36, 20.806], [7.64, 9.195, 20.614], [0.521, 5.604, 22.571], [6.603, 2.704, 19.293], [1.771, 5.608, 24.159], [7.027, 5.61, 24.16], [1.501, 0.565, 20.004], [3.904, 0.301, 20.961], [6.234, 8.933, 19.016], [9.608, 0.361, 23.054], [3.243, 9.112, 22.774], [2.919, 0.361, 24.59], [3.244, 5.612, 22.773], [0.518, 2.108, 22.573], [8.174, 0.359, 24.582], [4.359, 0.361, 23.066], [9.193, 0.285, 20.98], [7.962, 5.698, 20.52], [2.57, 9.242, 20.463], [5.063, 3.877, 18.571], [4.36, 3.862, 23.063], [6.964, 1.938, 15.247], [5.86, 0.277, 15.453], [6.28, 0.816, 17.482], [0.52, 9.105, 22.572], [8.491, 2.109, 22.766], [1.772, 2.11, 24.159], [2.918, 7.36, 24.588], [10.27, 0.096, 19.014], [6.216, 9.458, 13.904], [9.912, 7.64, 16.67], [4.555, 5.82, 13.704], [7.755, 7.878, 17.462], [9.02, 6.465, 18.888], [2.631, 6.395, 14.64], [8.782, 9.189, 18.95], [5.697, 5.569, 15.759], [3.717, 1.846, 11.305], [3.777, 6.526, 16.006], [3.512, 2.429, 15.235], [10.442, 3.558, 15.183], [1.792, 8.122, 14.917], [8.935, 1.652, 18.903], [2.162, 0.103, 12.415], [9.489, 9.344, 14.554], [1.366, 4.062, 12.016], [0.285, 8.917, 15.812], [7.718, 8.494, 14.355], [0.422, 10.259, 17.113], [8.489, 4.075, 14.486], [7.356, 6.952, 15.315], [1.781, 2.341, 15.502], [4.085, 0.878, 16.195]]}, "structure_after_r2SCAN": {"cell_angstrom": [10.5, 10.5, 30.0], "elements": "O O Si O O O O O O O Si O O O Si Si O O Si Si O O Si Si O O Si O Si Si O Si Si Si Si Si O Si Si O Si O Si O O O O O Si O O O O O O Si O O O O O O O Si O O Si O O O O O O Hf Hf Hf O O O Hf O O O O O Hf O O O Hf Hf Hf O O O Hf O O O O O Hf O O O O O O O Hf O O O O Hf O Hf O O Hf Hf O O O Hf O O O O O Hf O Hf Hf Hf Hf O Hf O O O Hf O Hf O O O Lu O Nb O Lu O O Nb Lu O O O O Lu Nb Nb O O O O O", "tags": "101000101101001011110110100000111000111111111010111100001000001000010111221122212111221111121222212112122121221211111212211122222221111211122221111111111111111111111111", "positions_angstrom": [[8.384, 8.538, 10.321], [10.096, 2.97, 6.334], [3.766, 0.515, 12.339], [10.276, 7.886, 8.458], [8.275, 9.634, 7.814], [0.673, 5.413, 7.576], [7.688, 3.398, 10.529], [6.567, 9.819, 5.669], [1.332, 6.459, 10.054], [0.169, 2.412, 13.24], [7.968, 6.648, 6.683], [7.356, 9.157, 16.193], [10.433, 0.871, 7.879], [6.603, 4.826, 8.675], [7.559, 7.443, 11.209], [10.237, 1.318, 6.324], [4.395, 0.94, 13.781], [6.075, 3.481, 13.747], [7.491, 2.698, 14.064], [1.815, 7.03, 11.487], [8.426, 7.992, 5.827], [1.468, 4.901, 15.123], [4.87, 4.243, 12.89], [3.906, 7.888, 8.233], [3.377, 7.456, 11.688], [9.047, 0.356, 5.7], [1.273, 0.52, 8.71], [5.052, 3.951, 6.854], [8.095, 9.594, 6.201], [8.754, 8.41, 8.766], [5.445, 4.481, 11.362], [4.551, 8.393, 11.116], [3.212, 2.524, 10.03], [2.573, 0.771, 6.17], [4.541, 2.48, 7.304], [5.128, 10.182, 6.334], [4.665, 9.787, 11.864], [9.638, 1.522, 12.342], [0.926, 9.866, 11.594], [8.163, 7.562, 12.691], [6.732, 4.667, 10.311], [5.981, 7.716, 11.205], [10.38, 6.825, 19.683], [2.744, 3.927, 10.592], [1.745, 5.934, 12.685], [2.347, 10.496, 7.606], [3.506, 3.436, 13.419], [4.578, 6.407, 8.084], [9.305, 3.45, 10.305], [10.114, 4.461, 11.22], [7.656, 5.918, 10.757], [9.746, 1.948, 10.785], [7.896, 7.128, 8.252], [5.435, 1.147, 7.016], [3.135, 2.264, 6.508], [9.962, 4.317, 7.296], [8.123, 1.7, 12.942], [4.354, 2.448, 8.911], [2.32, 7.533, 7.994], [6.473, 6.124, 6.326], [8.878, 5.3, 6.573], [1.109, 0.936, 5.489], [4.115, 8.666, 9.604], [0.96, 6.769, 8.47], [9.624, 3.639, 8.743], [4.681, 8.892, 7.22], [5.628, 5.337, 7.477], [1.876, 1.833, 9.421], [3.78, 10.468, 5.41], [10.098, -0.027, 12.289], [0.892, 8.288, 11.898], [0.996, 10.017, 9.966], [5.802, 5.143, 22.651], [7.057, 1.641, 24.232], [7.738, 2.017, 17.386], [8.035, 1.566, 20.628], [8.525, 5.145, 22.838], [5.803, 1.641, 22.65], [5.765, -0.108, 24.607], [2.845, 1.704, 20.62], [5.763, 6.898, 24.607], [9.466, 6.959, 21.067], [3.787, 8.837, 18.944], [0.782, 8.224, 19.577], [0.51, 3.393, 24.599], [9.641, 6.893, 23.125], [9.487, 2.385, 16.747], [4.277, 3.405, 16.497], [6.689, -0.024, 20.609], [5.313, 6.636, 19.45], [2.64, 4.876, 20.596], [7.059, 8.64, 24.232], [3.877, 5.054, 19.024], [3.277, 1.644, 22.847], [5.806, 8.638, 22.649], [9.64, 3.393, 23.124], [0.511, -0.108, 24.6], [4.079, 1.64, 19.023], [8.527, 8.642, 22.839], [6.658, 3.694, 17.209], [1.658, 3.187, 20.29], [4.389, 6.896, 23.137], [1.093, 5.808, 19.832], [8.207, 6.891, 24.655], [2.952, 3.393, 24.659], [3.732, 6.936, 20.944], [5.764, 3.395, 24.608], [6.327, 4.816, 19.711], [8.204, 3.393, 24.651], [1.802, 8.642, 24.232], [8.83, 3.424, 21.018], [0.51, 6.893, 24.6], [4.106, 3.353, 21.063], [6.003, 6.378, 17.62], [5.242, -0.174, 19.147], [6.88, 6.894, 20.884], [7.721, 8.741, 20.685], [0.553, 5.137, 22.643], [6.709, 2.295, 19.346], [1.803, 5.141, 24.231], [7.059, 5.143, 24.232], [1.581, 0.097, 20.104], [3.99, -0.166, 21.03], [6.312, 8.492, 19.112], [9.64, -0.106, 23.126], [3.275, 8.646, 22.846], [2.951, -0.106, 24.662], [3.276, 5.145, 22.845], [0.55, 1.641, 22.645], [8.206, -0.108, 24.654], [4.391, -0.106, 23.138], [9.27, -0.177, 21.054], [8.056, 5.243, 20.558], [2.664, 8.782, 20.497], [5.134, 3.434, 18.593], [4.392, 3.396, 23.135], [7.036, 1.62, 15.285], [5.885, -0.016, 15.505], [6.276, 0.457, 17.536], [0.552, 8.638, 22.644], [8.523, 1.642, 22.838], [1.804, 1.643, 24.231], [2.949, 6.893, 24.66], [10.354, -0.365, 19.097], [6.224, 9.182, 13.974], [9.956, 7.311, 16.691], [4.631, 5.638, 13.726], [7.817, 7.516, 17.487], [9.099, 6.021, 18.925], [2.707, 6.127, 14.644], [8.87, 8.725, 19.029], [5.746, 5.218, 15.806], [3.866, 1.69, 11.264], [3.808, 6.172, 16.054], [3.54, 2.168, 15.242], [10.477, 3.297, 15.239], [1.855, 7.835, 14.987], [8.989, 1.149, 18.931], [2.198, 0.049, 12.365], [9.514, 9.06, 14.617], [1.385, 3.929, 12.129], [0.328, 8.607, 15.847], [7.739, 8.216, 14.405], [0.466, 9.907, 17.195], [8.496, 3.793, 14.586], [7.383, 6.65, 15.34], [1.798, 2.046, 15.459], [4.092, 0.6, 16.172]]}, "run_times": ["melt and quench of 2 cells with the learned potential PET-MAD, 64 runs (168 atoms): 2,389 to 7,216 s each on 4 vCPUs (AMD EPYC, Intel Xeon).", "r²SCAN relaxation, 128 runs (168 atoms): 129 to 948 s each on 16 vCPUs (AMD EPYC, Intel Xeon).", "HSE06 single point, 4 runs (168 atoms): 418 to 875 s each on 16 vCPUs (AMD EPYC, Intel Xeon)."]}